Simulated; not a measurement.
{"formula": "La4Mn6O19", "space_group": "I23", "property": "magnetocrystalline anisotropy and orbital moments", "method": {"name": "r²SCAN with spin–orbit coupling, by second variation with a local stand-in for r²SCAN's exchange–correlation kernel in the spins' response", "program": "dft", "known_error": "On 20 ferromagnetic metals in our tests, given their measured structures and orders, it had the measured easy direction for 15 and the anisotropy constant within a factor of two for 10, but another order can reverse its sign."}, "notes": ["The finest k-mesh has 125 points, with 185 empty bands and a smearing of 0.1 eV.", "By its cubic symmetry the crystal has no anisotropy of second order.", "An element's sites are numbered as they come in the structure.", "The remaining notes are on the crystal's structure and ground state.", "r²SCAN+U can choose the wrong magnetic order, or give one to a crystal that really has none."], "caution": "The crystal's structure or ground state is in some doubt; see the notes after the results.", "structure": {"cell": {"a": 8.781}, "sites": [["La", "8c", 0.1642, 0.1642, 0.1642], ["Mn", "12e", 0.3411, 0.5, 0], ["O", "2a", 0, 0, 0], ["O", "12d", 0.3555, 0, 0], ["O", "24f", 0.0357, 0.3322, 0.7125]], "relaxed_in": "r²SCAN+U (U = 1.7 eV on Mn)", "starting_structure": "a guess, made by putting other elements into another crystal's structure, and relaxing or resizing it with learned potentials"}, "values": {"anisotropy_constant_MJ_per_m3": null}, "ground_state": {"method": "r²SCAN+U", "program": "dft", "energy_above_hull_meV_per_atom": 0, "magnetic_order": "ferromagnetic"}, "notes_on_the_results": {"notes": ["None of the figures below is given as a value, since it is an oxide or a halide that comes out as a metal, which is often false and then spoils the anisotropy.", "Spin–orbit coupling is added to the collinear state by second variation. In r²SCAN the spin moments within atomic spheres are Mn 2.44, O2 −0.07, O3 −0.03 μB. This calculation leaves out the U, so its moments and gap differ from the ground state's. The net spin moment gives μ₀M = 0.55 T.", "Orbital moments within atomic spheres, in second variation, with the spins along a, and positive where parallel to the atom's spin: Mn −0.016 μB.", "The remaining notes are on the crystal's structure and ground state.", "The ground state's Fermi level lies about 0.1 eV below a gap of about 2.1 eV, with 2 holes between them for every 29 atoms.", "The crystal comes out as a metal with its U, which suits insulators: a U favours moments, and an order of charges or orbitals that would open a gap can be missed."]}, "run_times": {"this_property": ["r²SCAN single point with force-theorem magnetic anisotropy (29 atoms, 5×5×5 k-mesh, spin-polarised): 46 s on 16 vCPUs (AMD EPYC)."]}}